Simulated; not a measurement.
{"film": "amorphous In–Zn oxide (In:Zn = 1:1)", "defect": "a proton", "series": "Protons in whole cells of amorphous In–Ga–Zn oxides, from film to film", "method": "Plane-wave PAW DFT in our DFT code, at the one k-point (¼, ¼, ¼) and at the film's own fixed lattice. r²SCAN found the structures, with the middle of a smooth cutoff at 330 eV in the searches and then at 540 eV. HSE06, DD-PBE0 and HISS are single points at those structures, at 510 eV. DD-PBE0 has 1/ε∞ = 0.248 of exact exchange, by the film's calculated ε∞, and HISS is a double range-separated hybrid. An even number of electrons was relaxed without spin, and then tested for a lower magnetic state in r²SCAN, but not in the hybrids. \"HSE06, relaxed\" has each structure converged again in HSE06. The search alone was at the k-point (½, ½, ½). A site is named by the metals about its O in the perfect film. The proton was relaxed from three starts on every O, and from more on the lower ones, with no anneal of the film. The hydride was relaxed in holes throughout the cell, and again about the lowest. A minimum or a hop wasn't kept if its atoms that move over 0.5 Å are 20 or more, and form a chain across the cell, and so join their own images. A glass can relax for good when it's disturbed. So at low or limiting minima the defect was undone and the film relaxed, and any gain of over 0.05 eV was added back there, and at each minimum that is nearer to that film than to the first. That test can miss a gain, so a low site may still owe some of its depth to one. It can also find a gain that a form hadn't taken, which puts that form too high. At −1, H was also searched throughout the cell as a hydroxyl beside two electrons that metals trap, mostly by drawing two metals together as the O between them made way. That search was at (¼, ¼, ¼), and passed over any form whose undoing left the glass itself lower. Each such form has its own correction for images. It had no hops, so how fast it arises is unknown. The table's energies are r²SCAN single points at 540 eV on the search's structures. An O's lowest minimum may also be one that the search for hops came upon, and the low sites were searched hardest. The cell's lowest were relaxed again at 540 eV. A linear fit of ours, of the hybrids' energies to interatomic distances, then picked any further minima of charge +1 that a hybrid might put under the lowest, and up to three of those were converged too. One was passed over if it lay in another relaxed film, or if its own or a neighbour's undoing showed a gain in r²SCAN, or by that fit one of over half its depth in a hybrid. No value is the fit's. A formation energy has the Fermi level at the same method's conduction edge, with the atoms at rest, counts O from ½O₂ and H from ½H₂, and has Kumagai and Oba's correction for a charge's images, as the mean over the cell's converged structures at that charge. The level is the Fermi level at which the lowest forms that were found at the two charges tie, wherever they lie in the cell. It's counted from that edge, so one in the gap is negative. Lengths, charges and harmonic wavenumbers are r²SCAN's. In, Ga and Zn count as bonded to O within 2.65, 2.35 and 2.5 Å, and to H within 2.45, 2.2 and 2.25. A bond to O is broken or made if it passes that by 0.15 Å on both sides.", "film's_making": "The film is modelled by 7 cubic, periodic and stoichiometric cells of 162 atoms, with no surface and no hydrogen of their own. A learned potential cooled each from a melt, at 10 K/ps from 1,900 to 700 K, at no pressure. 5 more of this film's cells were dropped for beginning to crystallise. r²SCAN relaxed the cells to zero pressure, though a cube keeps a shear stress of about 1 GPa, and aged them: it put a vacancy (neutral, and +2) or a proton at each O, or a hydride beside each metal atom, relaxed, undid that and relaxed again, and kept any form that was over 0.04 eV lower with no O–O or metal–metal bond. A wider search can still find lower ones. A sputtered or ALD film isn't made so, and its structure may differ.", "known_errors": "In six cells of different compositions, r²SCAN's search for the proton went on with more starts at every O and about 70% more hops, which lowered the lowest site in one, by 0.06 eV. An anneal by a learned potential, of 32 ps at up to 900 K, then led to a deeper site in two, by 0.12 and 0.18 eV (9 and 15% of the long-range barrier), or in all six, by up to 0.5, if changes that span the cell count. None of those cells was of lowered density. Some of a site's depth in a hybrid may be a gain of the film's that r²SCAN lacks. The remaining tests were of defects at single sites in such films. Forms in five compositions were relaxed again in cells eight times as large, in r²SCAN at the lower cutoff and with no new search. Some bare vacancies then gave their electrons to the band, and fell by 0.4 to 1.5 eV (30% of r²SCAN's gap or more), so the small cell can hold forms that a film wouldn't. They were all three neutral ones whose filled level lay within 0.3 eV of the conduction edge, three of 13 from there to 0.7, and seven of nine at +1 within 0.6, but none of 13 deeper forms. With electrons kept at the defect, 39 levels moved by 0.05 eV (root mean square; 4% of that gap), and 81 formation energies by 0.06, but 20 others, in which more than five atoms move over 0.5 Å, by 0.18 (15%). At the same structures, 16 r²SCAN levels differed in VASP by 0.04 eV, and 40 formation energies by 0.07 (root mean squares; 3 and 5% of the gap). From each method's conduction edge, 29 levels lay on average 0.57 eV higher in r²SCAN than in the RPA with G₀W₀'s edge, and 0.40 higher in HSE06 (19 and 14% of G₀W₀'s gap). DD-PBE0's and HISS's differed from the RPA's by 2 and 5% of it (root mean squares), though their gaps are 17% wider. Those tests were made before the hydroxyl was searched at −1. With about twice the starts its energy stayed within 0.05 eV at 17 of 24 sites, fell at six, by up to 0.3 eV (about 25% of r²SCAN's gap), and rose at one, by 0.4. A site then also starts from the whole cell's other minima, which lowered about one in eight, by a median of 0.3 eV and up to 1.2. Others may be missed by as much. In cells eight times as large, 20 forms with two electrons trapped beside one H were relaxed again too. Five of the nine whose filled level lay over r²SCAN's conduction edge or within 0.3 eV of it gave them to the band, but none of 11 deeper ones. With their electrons kept, their levels moved by 0.05 eV (root mean square; 3% of r²SCAN's gap). With the hydroxyl, 13 r²SCAN levels differed in VASP by 0.02 eV (2% of the gap), and 11 lay on average 0.57 eV over the RPA's, HSE06's 0.36 over, DD-PBE0's 0.04 under and HISS's 0.06 over (19, 12, 1 and 2% of G₀W₀'s gap). The correction for images puts its whole charge at the H, which by a model of two point charges lowers its level by about 0.02 eV.", "lab_check": "We found no measured thermodynamic level or formation energy of this defect in an amorphous film, so those and their trends with composition are unchecked. r²SCAN and HSE06 make H a shallow donor in crystalline ZnO, In₂O₃ and β-Ga₂O₃, as H or muonium is observed to be, while DD-PBE0 and HISS put its (+1/−1) level 0.3 eV under β-Ga₂O₃'s conduction edge. In dense amorphous InGaZnO₄ each method makes the lowest H⁺ stabler than the lowest H⁻ up to the conduction edge, in all eight cells, and in HSE06 no neutral atom was stable at any of 58 sites, as measured carriers and muons imply. A hydroxyl beside two trapped electrons, which was searched after that check, is stabler than the cell's lowest H⁺ at the edge in one of them in DD-PBE0 and HISS, and in none in r²SCAN or HSE06. With no bar set, H⁻'s filled level there (at the 50 or so sites where it stood out from the valence band) was on average 27% shallower in HSE06 than a measured state that grows with H but may be OH's, and 3 to 6% deeper in HISS and DD-PBE0. Five of hydrogen's harmonic wavenumbers in crystalline ZnO and In₂O₃ were 5.3% from measured ones in r²SCAN (root mean square, with the stretches' anharmonicity taken out), which just misses our bar of 5%. HSE06's gap of amorphous InGaZnO₄ is 21% under measured ones, and DD-PBE0's and HISS's are 8 to 9% over.", "cell": {"name": "cell 7", "atoms": "In36 Zn36 O90", "side_Å": 12.81, "film's_density_g/cm³": 6.32, "defects_per_cm³": "5e+20"}, "table_in_r²SCAN": {"columns": "the O and its metals; and at its lowest minimum, H's distances to that O and to the next in Å, the furthest move of an atom of the film in Å, and the energy. Energies are in eV, over the table's lowest.", "rows": ["72 In2Zn2 0.997 1.62 0.5 0.99", "73 InZn3 0.979 1.98 1.0 0.46", "74 In3 1.013 1.59 0.4 0.71", "75 In2Zn2 0.971 2.17 0.6 0.55", "76 In2Zn2 0.965 2.11 0.9 0.46", "77 In4 0.994 1.71 0.6 0.44", "78 In2Zn2 1.058 1.45 0.8 0.52", "79 InZn2 1.017 1.62 0.3 0.51", "80 InZn2 0.968 2.67 0.2 0.77", "81 InZn3 1.020 1.51 1.2 0.78", "82 In3Zn 1.016 1.58 1.0 0.50", "83 In3Zn 1.011 1.65 0.3 0.71", "84 InZn2 0.969 2.52 0.3 0.47", "85 In3Zn 0.978 1.91 0.4 0.90", "86 In3Zn 0.973 2.30 1.1 0.87", "87 In3Zn 0.981 1.85 0.9 0.72", "88 In4 1.043 1.52 0.3 1.10", "89 In3Zn 1.022 1.52 0.3 1.24", "90 In3Zn 0.981 1.93 0.8 1.20", "91 In2Zn 0.973 1.91 1.0 0.27", "92 In2Zn2 1.012 1.69 1.0 0.87", "93 In2Zn2 0.983 1.93 1.5 0.87", "94 In3Zn 0.974 2.03 0.6 1.14", "95 In4 1.014 1.63 0.9 0.56", "96 In2Zn2 0.982 1.89 0.4 0.74", "97 In2Zn 1.019 1.61 0.9 0.59", "98 InZn3 1.034 1.52 1.0 1.16", "99 In3Zn 0.975 2.13 0.8 0.45", "100 In4 0.977 2.21 0.8 1.30", "101 In2Zn2 1.068 1.43 0.3 1.13", "102 InZn3 0.972 2.15 0.7 1.04", "103 In2Zn2 1.003 1.70 1.2 1.05", "104 In2Zn2 0.974 2.40 1.7 0.61", "105 In3Zn 0.973 2.05 0.6 1.41", "106 In2Zn2 0.976 2.06 0.9 0.54", "107 InZn2 0.968 2.15 0.3 0.57", "108 In3 0.968 2.20 0.2 0.91", "109 In3Zn 0.974 2.15 0.7 0.71", "110 Zn4 1.018 1.62 0.9 0.50", "111 In2Zn 0.980 1.92 0.7 0.32", "112 In3Zn 1.016 1.60 0.6 0.93", "113 In4 1.025 1.53 1.2 0.82", "114 In2Zn2 0.978 1.99 1.0 0.81", "115 In2Zn2 1.023 1.54 0.8 1.11", "116 In2Zn2 1.006 1.64 0.7 0.42", "117 In3 0.978 2.04 0.3 0.49", "118 In2Zn 1.005 1.75 1.3 0.78", "119 In3Zn 1.008 1.64 0.4 1.20", "120 In2Zn2 1.004 1.78 0.6 1.15", "121 In3Zn 1.012 1.58 0.7 1.48", "122 In2Zn2 1.011 1.54 0.6 0.85", "123 In3Zn 1.004 1.63 0.4 0.92", "124 In3Zn 1.051 1.45 0.9 0.53", "125 In2Zn2 0.971 2.30 0.4 0.86", "126 In2Zn2 0.967 2.40 1.1 0.91", "127 InZn2 0.974 2.33 0.5 0.59", "128 InZn3 0.976 2.14 0.8 0.95", "129 InZn3 0.998 1.71 0.5 0.78", "130 In3Zn 0.986 1.87 0.7 0.47", "131 In3Zn 1.033 1.49 0.9 0.87", "132 InZn2 0.975 2.17 0.3 0.59", "133 In2Zn2 0.976 2.11 1.9 0.59", "134 In3Zn 0.983 1.88 0.4 0.99", "135 In3 1.032 1.58 0.9 0.74", "136 In2Zn2 0.980 2.02 1.9 1.08", "137 In2Zn 0.979 1.84 0.3 0.28", "138 InZn3 0.994 1.77 1.3 1.00", "139 In3Zn 0.997 1.66 0.5 0.68", "140 In3Zn 0.991 1.88 1.0 0.56", "141 In2Zn2 0.996 1.82 0.6 1.20", "142 In2Zn2 0.984 1.83 0.9 0.15", "143 InZn2 1.002 1.75 0.5 0.78", "144 In2Zn 1.048 1.50 1.0 0.59", "145 In2Zn2 0.983 1.85 0.8 0.27", "146 In2Zn2 0.994 1.62 0.9 0.00", "147 InZn2 0.986 2.14 0.5 0.88", "148 InZn3 1.025 1.55 0.8 0.34", "149 In3Zn 0.973 2.24 0.7 1.14", "150 Zn4 1.010 1.57 0.9 0.39", "151 InZn3 0.972 2.46 1.7 0.54", "152 In2Zn2 0.993 1.75 1.0 0.69", "153 In2Zn 1.017 1.54 0.6 0.06", "154 InZn3 1.017 1.66 1.4 0.81", "155 In3Zn 0.977 1.86 0.5 0.46", "156 In2Zn2 1.044 1.51 0.9 1.00", "157 InZn2 0.978 2.03 0.5 0.24", "158 In3Zn 1.036 1.54 0.9 0.69", "159 InZn2 0.994 1.65 0.6 0.41", "160 In3Zn 1.005 1.69 1.1 0.65", "161 InZn3 0.969 2.60 0.9 1.08"], "mean_eV": 0.74, "standard_deviation_eV": 0.31, "mean_by_metals_eV": {"In2Zn": "0.41 at 7 sites", "InZn2": "0.58 at 10 sites", "In3": "0.71 at 4 sites", "In2Zn2": "0.75 at 26 sites", "InZn3": "0.81 at 11 sites", "In4": "0.84 at 5 sites", "In3Zn": "0.86 at 25 sites"}}, "cell's_gap_eV": {"r²SCAN": 0.79, "HSE06": 1.88, "DD-PBE0": 2.55, "HISS": 2.76, "HSE06, relaxed": 1.96}, "lowest_at_charge_+1": [{"site": "O 146 (In2Zn2)", "its_metals_in_the_perfect_film_(and_how_many_O_each_has)": "Zn at 2.00 Å (4 O), Zn at 2.04 Å (4 O), In at 2.24 Å (6 O), In at 2.45 Å (6 O)", "hydrogen_is": "a hydroxyl", "hydrogen": [{"nearest_O_Å": 0.993, "next_O_Å": 1.62, "between_those_O_Å": 2.59, "nearest_O's_metals": "Zn at 2.03 Å (4 O), In at 2.27 Å (6 O), In at 2.55 Å (6 O)", "Bader_charge_e": 0.61}], "H's_wavenumbers_cm⁻¹": [3104, 1109, 924], "film's_change": {"furthest_move": "Zn by 0.86 Å", "move_over_0.5_Å": "1 Zn and 1 In", "bonds_broken": "1 In–O and 1 Zn–O", "bonds_made": "1 In–O and 1 Zn–O"}, "atoms_within_3.5_Å_xyz": "H 0.00 0.00 0.00; O 0.03 -0.39 0.91; O -0.21 0.18 -1.60; Zn -1.11 -1.62 -1.62; In 1.30 -2.21 0.47; In -1.98 1.51 -1.00; Zn 1.28 0.04 2.46; In 2.00 0.25 -1.91; Zn 1.13 2.47 0.87; O 2.06 2.05 -0.76; O -0.75 2.92 0.15; In -1.86 0.43 2.42; O -3.02 0.46 0.63; O 0.24 -2.93 -1.16; O 2.93 -1.33 -0.70", "formation_energy_eV": {"r²SCAN": -1.54, "HSE06": -1.43, "DD-PBE0": -1.13, "HISS": -1.11, "HSE06, relaxed": -1.41}}, {"site": "O 153 (In2Zn)", "its_metals_in_the_perfect_film_(and_how_many_O_each_has)": "Zn at 1.92 Å (4 O), In at 2.10 Å (5 O), In at 2.25 Å (7 O)", "hydrogen_is": "a hydroxyl", "hydrogen": [{"nearest_O_Å": 1.016, "next_O_Å": 1.54, "between_those_O_Å": 2.56, "nearest_O's_metals": "Zn at 2.00 Å (4 O), In at 2.17 Å (5 O), In at 2.47 Å (7 O)", "Bader_charge_e": 0.63}], "H's_wavenumbers_cm⁻¹": [2684, 1277, 1040], "film's_change": {"furthest_move": "O by 0.57 Å", "move_over_0.5_Å": "1 O"}, "atoms_within_3.5_Å_xyz": "H 0.00 0.00 0.00; O -0.36 0.79 0.53; O 0.47 -1.18 -0.88; Zn -1.38 -1.82 -1.12; Zn -1.59 0.31 2.03; In 1.44 0.15 -2.24; In 0.82 2.59 0.26; O -2.28 -0.20 -1.65; In 1.60 -2.38 0.39; O 2.47 -0.75 1.49; In -2.40 1.71 -0.51; O 0.87 2.21 -1.92; Zn 1.43 0.31 2.82; O 3.18 0.56 -1.11", "formation_energy_eV": {"r²SCAN": -1.48, "HSE06": -1.38, "DD-PBE0": -1.09, "HISS": -1.13, "HSE06, relaxed": -1.37}}], "lowest_H⁻_at_charge_−1,_from_169_starts": [{"hydrogen_is": "H on metal", "hydrogen": [{"nearest_O_Å": 2.734, "its_metals": "Zn at 1.65 Å (3 O), In at 2.02 Å (4 O)", "Bader_charge_e": -0.45}], "H's_wavenumbers_cm⁻¹": [1495, 792, 612], "film's_change": {"furthest_move": "Zn by 0.86 Å", "move_over_0.5_Å": "1 Zn and 1 O", "bonds_broken": "1 In–O and 1 Zn–O"}, "atoms_within_3.5_Å_xyz": "H 0.00 0.00 0.00; Zn -0.93 1.35 0.24; In 1.53 -0.56 -1.20; O -2.05 -1.28 -1.28; O 1.72 -1.72 1.27; O 2.61 0.92 -0.08; Zn 1.60 1.96 1.25; O -0.47 2.61 -1.15; O -2.68 0.86 0.95; O 0.63 0.19 -2.90; O -0.21 2.36 1.83; In -2.62 -1.22 0.79; Zn -1.29 -0.08 -2.72; O -1.20 -1.79 2.18; O 0.96 -2.54 -1.47; In 0.49 -0.85 2.93; Zn -0.98 -2.83 -1.16; O 2.02 0.62 2.64", "formation_energy_eV": {"r²SCAN": 0.99, "HSE06": 0.88, "DD-PBE0": 0.57, "HISS": 0.48, "HSE06, relaxed": 0.84}}, {"hydrogen_is": "H on metal", "hydrogen": [{"nearest_O_Å": 2.379, "its_metals": "Zn at 1.61 Å (3 O), In at 2.02 Å (5 O)", "Bader_charge_e": -0.45}], "H's_wavenumbers_cm⁻¹": [1689, 786, 552], "film's_change": {"furthest_move": "O by 1.61 Å", "move_over_0.5_Å": "1 O and 1 Zn", "bonds_broken": "1 In–O and 1 Zn–O", "bonds_made": "2 In–O"}, "atoms_within_3.5_Å_xyz": "H 0.00 0.00 0.00; Zn -0.10 -1.33 -0.90; In 0.80 -0.16 1.84; O -0.89 1.14 1.89; Zn -2.28 0.32 0.63; Zn 2.38 0.34 -1.17; O 2.45 0.86 0.72; O -0.20 -2.81 0.39; O 1.81 -1.49 -1.64; O -2.26 1.79 -0.65; O -0.84 -1.18 -2.63; Zn -0.24 2.80 1.23; O 2.28 -1.64 1.66; O -2.96 -1.48 0.52; O -0.94 -1.37 2.97; Zn 2.26 -2.57 -0.05", "formation_energy_eV": {"r²SCAN": 1.03, "HSE06": 0.93, "DD-PBE0": 0.63, "HISS": 0.5, "HSE06, relaxed": 0.88}}], "level_(+1/−1)_with_H⁻_alone_at_−1,_from_the_conduction_edge_eV": {"r²SCAN": 1.27, "HSE06": 1.15, "DD-PBE0": 0.85, "HISS": 0.8, "HSE06, relaxed": 1.12}, "methods_agree_on_its_sign": true, "lowest_hydroxyls_beside_two_trapped_electrons_at_charge_−1,_from_405_starts": [{"hydrogen_is": "a hydroxyl", "hydrogen": [{"nearest_O_Å": 0.985, "next_O_Å": 1.91, "between_those_O_Å": 2.88, "nearest_O's_metals": "In at 2.17 Å (5 O), Zn at 2.18 Å (5 O), In at 2.36 Å (5 O)", "Bader_charge_e": 0.6}], "trapped_electrons": {"of_the_highest_filled_level": "In with 4 O has 20% (and gains 0.69 e), Zn with 3 O has 17% (and gains 0.41 e)", "closest_of_those_metals": "In–Zn at 2.63 Å, against 3.23 in the perfect film"}, "H's_wavenumbers_cm⁻¹": [3360, 1001, 873], "film's_change": {"furthest_move": "O by 2.91 Å", "move_over_0.5_Å": "4 O, 2 Zn and 1 In", "bonds_broken": "3 In–O and 3 Zn–O", "bonds_made": "3 In–O and 5 Zn–O"}, "atoms_within_3.5_Å_xyz": "H 0.00 0.00 0.00; O -0.10 0.29 0.94; O -0.19 -0.61 -1.80; Zn 1.77 -0.78 -1.55; Zn -1.98 1.37 0.71; In -0.21 -1.57 2.05; O 2.03 -1.91 -0.01; In 1.51 1.79 1.79; O -1.68 2.27 -1.06; In -0.46 1.18 -2.81; O 1.41 2.82 -0.02; O -1.80 -2.46 1.12; O -3.32 0.07 0.04; In 2.51 1.75 -1.67", "formation_energy_eV": {"r²SCAN": 0.64, "HSE06": 0.47, "DD-PBE0": 0.17, "HISS": 0.24, "HSE06, relaxed": 0.44}, "notes": ["Here, in r²SCAN, the highest filled level lies over the conduction edge or within 0.3 eV of it, so in a larger cell the band may take its electrons.", "The film doesn't go back once this form is undone, but in r²SCAN stays 1.75 eV over where it began, which could hide a gain of its own."]}, {"hydrogen_is": "a hydroxyl", "hydrogen": [{"nearest_O_Å": 0.974, "next_O_Å": 1.99, "between_those_O_Å": 2.96, "nearest_O's_metals": "In at 2.19 Å (6 O), In at 2.22 Å (6 O)", "Bader_charge_e": 0.58}], "trapped_electrons": {"of_the_highest_filled_level": "In with 3 O has 20% (and gains 0.63 e), In with 4 O has 12% (and gains 0.39 e)", "closest_of_those_metals": "In–In at 2.96 Å, against 3.54 in the perfect film"}, "H's_wavenumbers_cm⁻¹": [3556, 1084, 612], "film's_change": {"furthest_move": "O by 3.01 Å", "move_over_0.5_Å": "3 O and 2 In", "bonds_broken": "3 In–O", "bonds_made": "1 In–O and 1 Zn–O"}, "atoms_within_3.5_Å_xyz": "H 0.00 0.00 0.00; O -0.24 -0.13 -0.93; O 0.32 0.30 1.94; Zn 1.58 1.87 0.74; O -0.42 -2.46 0.66; Zn 0.75 -1.56 1.94; O 2.43 0.81 -0.56; In -0.03 -2.30 -1.37; In -0.97 1.75 -1.78; Zn -1.59 0.75 2.37; O 0.40 2.92 -0.50; O -2.95 0.25 1.03; In 2.05 0.42 -2.59", "formation_energy_eV": {"r²SCAN": 0.75, "HSE06": 0.53, "DD-PBE0": 0.24, "HISS": 0.28, "HSE06, relaxed": 0.42}, "notes": ["Here, in r²SCAN, the highest filled level lies over the conduction edge or within 0.3 eV of it, so in a larger cell the band may take its electrons.", "The film doesn't go back once this form is undone, but in r²SCAN stays 0.95 eV over where it began, which could hide a gain of its own."]}, {"hydrogen_is": "a hydroxyl", "hydrogen": [{"nearest_O_Å": 0.985, "next_O_Å": 1.81, "between_those_O_Å": 2.78, "nearest_O's_metals": "Zn at 1.98 Å (4 O), In at 2.35 Å (6 O), In at 2.48 Å (6 O)", "Bader_charge_e": 0.59}], "trapped_electrons": {"of_the_highest_filled_level": "In with 3 O has 24% (and gains 0.75 e), Zn with 4 O has 5% (and gains 0.06 e)", "closest_of_those_metals": "In–Zn at 3.10 Å, against 4.40 in the perfect film"}, "H's_wavenumbers_cm⁻¹": [3331, 1035, 871], "film's_change": {"furthest_move": "In by 1.21 Å", "move_over_0.5_Å": "1 In and 2 O", "bonds_broken": "2 In–O", "bonds_made": "1 Zn–O"}, "atoms_within_3.5_Å_xyz": "H 0.00 0.00 0.00; O 0.88 0.27 -0.35; O -1.52 -0.81 0.55; Zn 0.67 -0.26 -2.25; In -1.97 1.40 1.06; In 2.08 -1.78 0.36; O 0.54 -2.18 -1.63; O -2.00 1.66 -1.00; In 1.59 2.37 0.41; O -0.15 2.31 1.79; O 2.25 0.83 1.86; In -1.46 -2.63 -1.13; O 1.02 -2.25 2.07; In -1.09 -2.12 2.25; In 0.62 0.85 3.20", "formation_energy_eV": {"r²SCAN": 0.78, "HSE06": 0.73, "DD-PBE0": 0.46, "HISS": 0.75, "HSE06, relaxed": 0.65}, "notes": ["Here, in r²SCAN, HSE06, HISS and relaxed HSE06, the highest filled level lies over the conduction edge or within 0.3 eV of it, so in a larger cell the band may take its electrons."]}], "that_level_with_the_lower_of_H⁻_and_a_hydroxyl_beside_two_trapped_electrons_eV": {"r²SCAN": 1.09, "HSE06": 0.95, "DD-PBE0": 0.65, "HISS": 0.68, "HSE06, relaxed": 0.91}, "methods_agree_on_that_one's_sign": true, "note_on_it": "In r²SCAN it rests on a shallow trap, whose electrons the band may take in a larger cell.", "notes": ["The defect was undone at 64 minima of charge +1, and the film gained under 0.05 eV at each."], "run_times": ["rough r²SCAN relaxations of a search, in our DFT code, 46 runs (163 atoms): 98 to 562 s each on 8 vCPUs (AMD EPYC).", "rough r²SCAN relaxations of a search, in our DFT code, 29 runs (162 to 163 atoms): 11 to 54 s each on one H200.", "r²SCAN single points at the search's sites, with the search for lower states, in our DFT code, 4 runs (163 atoms): 60 to 96 s each on one H200.", "r²SCAN relaxation and single point, in our DFT code, 6 runs (162 to 163 atoms): 11 to 19 s each on one H200.", "single points in HSE06, DD-PBE0, HISS, with the search for lower states, in our DFT code, 18 runs (162 to 163 atoms): 35 to 64 s each on one H200.", "HSE06 relaxation and single point, in our DFT code, 6 runs (162 to 163 atoms): 19 to 30 s each on one H200.", "single points in r²SCAN, HSE06, DD-PBE0, HISS, with the search for lower states, in our DFT code (162 atoms): 129 s on one H200.", "single points in HSE06, with the search for lower states, in our DFT code (162 atoms): 36 s on one H200.", "the whole cell's rough r²SCAN force constants, by finite differences, in our DFT code, 15 runs (163 atoms): 116 to 164 s each on one H200.", "r²SCAN saddle search and single point, in our DFT code, 12 runs (163 atoms): 12 to 19 s each on one H200.", "HSE06 saddle search and single point, in our DFT code, 11 runs (163 atoms): 28 to 39 s each on one H200.", "the molecule H₂ in each method, in our DFT code (2 atoms): 56 s on one H200.", "r²SCAN saddle search and single point, in our DFT code, 2 runs (163 atoms): 302 to 305 s each on 8 vCPUs (AMD EPYC).", "single points in HSE06, DD-PBE0, HISS, with the search for lower states, in our DFT code, 4 runs (163 atoms): 42 to 57 s each on one H100.", "HSE06 saddle search and single point, in our DFT code, 2 runs (163 atoms): 29 to 34 s each on one H100.", "the whole cell's rough r²SCAN force constants, by finite differences, in our DFT code, 2 runs (163 atoms): 157 to 170 s each on one H100.", "r²SCAN force constants by finite differences, in our DFT code, 5 runs (163 atoms): 11 to 18 s each on one H200.", "rough r²SCAN relaxations of a search, in our DFT code, 107 runs (162 to 163 atoms): 119 to 2,809 s each on 4 vCPUs (AMD EPYC, Intel Xeon).", "r²SCAN relaxation and single point, in our DFT code, 5 runs (162 to 163 atoms): 196 to 465 s each on 8 vCPUs (AMD EPYC, Intel Xeon).", "HSE06 relaxation and single point, in our DFT code, 3 runs (163 atoms): 24 to 38 s each on one H100.", "r²SCAN force constants by finite differences, in our DFT code, 3 runs (163 atoms): 324 to 917 s each on 8 vCPUs (AMD EPYC, Intel Xeon).", "single points in HSE06, DD-PBE0, HISS, with the search for lower states, in our DFT code (163 atoms): 686 s on 16 vCPUs (AMD EPYC)."]}